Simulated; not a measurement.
{"formula": "Li2SiO3", "space_group": "Cmc2_1", "property": "an insulator's quasiparticle gap, with spin–orbit coupling", "method": {"name": "G₀W₀ with spin–orbit coupling, starting from the crystal as relaxed in r²SCAN", "program": "dft", "run_in": "G₀W₀ from r²SCAN", "as_run": ["G₀W₀ from r²SCAN, by the DFT code, on the structure that r²SCAN relaxed in the DFT code, with the screening's full dependence on frequency and without phonons."], "in_general": "One step of many-body perturbation theory corrects the band edges, usually r²SCAN's. With elements beyond Ni, each then moves as spin–orbit coupling moves it in r²SCAN. Excitons and phonons are left out. On 23 heavy-atom crystals it missed measured gaps by 0.2 eV on average and 0.9 at worst, mostly too wide. Beyond those, CsF's was 0.8 too narrow. Copper's filled d levels make gaps about 1 eV too narrow, probably partly because our basis is incomplete. The DFT code calculates the quasiparticle levels, and r²SCAN's with and without the coupling. Our own scripts extrapolate the first in plane waves and k-points, interpolate them onto the crystal's denser bands, and add the coupling's effect.", "caveats": ["Leaving out phonons usually makes such a gap too wide, but G₀W₀ itself can fall short here, and the two errors then partly cancel: against measured gaps with the phonons' narrowing removed, G₀W₀ from r²SCAN was 0.3 eV too narrow in MgO and 0.9 in LiF.", "No parameter was fitted to measurement, but r²SCAN is G₀W₀'s usual start here because it came nearest to measured gaps in tests, which may have included this crystal."]}, "notes": ["G₀W₀ from r²SCAN, by the DFT code, on the structure that r²SCAN relaxed in the DFT code, with the screening's full dependence on frequency and without phonons.", "Leaving out phonons usually makes such a gap too wide, but G₀W₀ itself can fall short here, and the two errors then partly cancel: against measured gaps with the phonons' narrowing removed, G₀W₀ from r²SCAN was 0.3 eV too narrow in MgO and 0.9 in LiF."], "structure": {"cell": {"a": 9.354, "b": 5.364, "c": 4.665}, "sites": [["Li", "8b", 0.1741, 0.1562, 0], ["Si", "4a", 0, 0.3282, 0.4959], ["O", "4a", 0, 0.3844, 0.8503], ["O", "8b", 0.1452, 0.1902, 0.4127]], "relaxed_in": "r²SCAN", "starting_structure": "a measured one from the Crystallography Open Database"}, "values": {"band_gap_by_G₀W₀_in_eV": 8.99, "least_direct_gap_by_G₀W₀_in_eV": 9.34, "excess_of_the_least_direct_gap_over_the_band_gap_by_G₀W₀_in_eV": 0.36}, "notes_on_the_results": {"notes": ["Band gap by G₀W₀: 8.99 eV, indirect, from the zone-boundary point k = (0, 0, 0.5) to Γ. The least direct gap is 9.34 eV, at Γ. Here k is in the reciprocal axes of the conventional cell. No atom is heavy enough for spin–orbit coupling to matter, so it wasn't calculated.", "In r²SCAN, G₀W₀'s two edge states lie 6.07 eV apart. With bare exact exchange in place of r²SCAN's exchange and correlation they would lie 15.8 eV apart, so screening takes back 6.8 eV. The quasiparticles' weights Z are 0.81 at the top and 0.87 at the bottom.", "Convergence: 64 k-points, with the screening and the empty bands cut off at 100 eV, give an unconverged 8.36 eV. Extrapolating the mesh, from 32 and 64 points, changes that by −0.01 eV. Extrapolating the basis, by runs with harder PAW files and cutoffs of up to 260 eV on a coarser mesh, and by a remainder that is fitted to higher cutoffs in small cells, changes it by +0.64 eV. The numerical error is about ±0.10 eV, mostly from the basis."], "on_the_method": {"caveats": ["The numerical error is about ±0.10 eV, mostly from the basis."], "uncertainty_of_the_calculation": {"band gap": "0.1 eV"}}}, "run_times": {"this_calculation": ["G₀W₀@r²SCAN quasiparticle energies with their ground state, 6 runs (12 atoms): from 22 s (2×2×2 k-mesh, 294 bands, 100 eV screening cutoff) to 7.7 min (64 k-points, 294 bands, 100 eV screening cutoff) on 4 vCPUs (AMD EPYC), summing to 17 min.", "r²SCAN single point with band energies (12 atoms, 96 k-points, bands at 14 k-points): 7 s on 4 vCPUs (AMD EPYC).", "Together these used 68 vCPU-minutes."]}}